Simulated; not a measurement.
{"material": "amorphous Al₅₂Si₄₈ oxynitride with 24% N", "family": "silicate glasses and oxynitrides", "design": {"base": "Si", "second": "Al", "second_percent": 52, "third": null, "third_percent": 0, "fourth": null, "fourth_percent": 0, "nitrogen": 24}, "nominal_atomic_percent": {"Al": 20.36, "N": 14.6, "O": 46.24, "Si": 18.8}, "method": "One cell of this glass, which learned potentials quenched from the melt and DFT then relaxed. One cell's values scatter about the glass's. Springs kept the hot anions from pairing. So fast a quench leaves more disorder than a real glass has, and the composition may really crystallise or unmix. VASP then calculated the cells in r²SCAN+rVV10 at one k-point, without spin. A cell counts as relaxed if no force is over 0.15 eV/Å. A learned potential proposes how the ions follow a strain or a field, and directions in which it slides are pinned. That can leave one cell's modulus a fifth too high. The moduli are Voigt's averages, an upper bound. Neighbours are counted within 1.32 times the cation's usual distance to its three nearest anions, and their means are over the cations. The mean bond length averages each kind of bond's median. The formation energy is from the elements' crystals and molecules, whose runs had their own cutoff and k-meshes, with no correction. The electrons' responses are plain r²SCAN's. The spectrum is of independent electrons on a finer mesh, with the empty bands raised by HSE06's shift. Tauc's line is fitted where α is 30,000 to 200,000 per cm, and no gap is given where it ends well below the cells' lowest transitions. The index is at 633 nm, from ε∞ in a finite field, with that spectrum's dispersion.", "check_against_measurements": {"summary": "Against measurements on dense films and bulk glasses of oxides and oxynitrides, this method's mean error, and its root-mean-square error in a change, were: density 1% low and 5% (45 cases); Young's modulus 18% low and 21% (29 cases); index 1% high and 3% (34 cases); dielectric constant κ 3% low and 37% (76 cases); Tauc gap 13% low and 23% (31 cases, and 1 with no value). Over amorphous materials of all sorts, they were 1% high and 2% for 50 bond lengths, and 1% high and 13% for 53 coordination numbers. No formation energy or thermal conductivity was compared.", "properties": {"density": {"bar": "met", "least_change_taken_as_resolved": "12%"}, "Young's modulus": {"bar": "missed, with an error in a change of 21% (23% among films), against a bar of 11% and 64% for predicting no change", "least_change_taken_as_resolved": "26%"}, "refractive index": {"bar": "missed, with an error in a change of 4.1% among films, against a bar of 3.5% and 19% for predicting no change", "least_change_taken_as_resolved": "7%"}, "dielectric constant κ": {"bar": "missed, with an error in a change of 37% (45% among films), against a bar of 15% and 90% for predicting no change", "least_change_taken_as_resolved": "45%"}, "Tauc gap": {"bar": "missed, with an error in a change of 23%, against a bar of 9% and 39% for predicting no change", "least_change_taken_as_resolved": "26%"}, "mean bond length": {"bar": "missed, with an error in a change of 2.7% among films, against a bar of 2% and 22% for predicting no change", "least_change_taken_as_resolved": "4%"}, "mean coordination number": {"bar": "missed, with an error in a change of 13% (15% among films), against a bar of 10% and 69% for predicting no change", "least_change_taken_as_resolved": "17%"}}}, "atoms_in_the_cell": {"Al": 21, "N": 15, "O": 47, "Si": 19}, "density_g_per_cm3": 2.712, "youngs_modulus_gpa": 131.391, "mean_coordination": 4.175, "mean_bond_length_angstrom": 1.747, "formation_energy_ev_per_atom": -2.56, "bulk_modulus_gpa": 89.84, "shear_modulus_gpa": 52.295, "failures": [], "structure_from_the_learned_potential": {"cubic_cell_side_angstrom": 10.821, "positions_angstrom": {"Al": [[2.702, 1.976, 8.482], [8.921, 5.476, 6.739], [8.775, 10.081, 3.397], [1.213, 9.067, 9.334], [6.353, 3.62, 5.942], [3.105, 8.718, 1.346], [9.349, 10.182, 8.744], [5.54, 7.458, 0.221], [6.356, 6.82, 7.822], [6.377, 0.821, 4.703], [5.389, 8.259, 5.67], [1.114, 5.914, 5.522], [7.556, 4.248, 8.65], [2.58, 0.322, 0.526], [8.343, 4.648, 3.943], [7.923, 9.721, 6.482], [9.589, 3.649, 10.769], [7.186, 3.182, 1.1], [0.442, 5.818, 10.307], [8.869, 6.923, 9.642], [6.636, 1.258, 7.755]], "N": [[5.544, 8.134, 3.87], [7.55, 9.482, 2.123], [8.023, 6.186, 8.177], [2.613, 8.151, 8.448], [4.599, 4.153, 6.425], [2.807, 6.536, 5.843], [2.976, 7.396, 2.64], [5.309, 3.711, 1.287], [0.242, 10.574, 8.885], [2.88, 10.439, 2.209], [0.989, 2.401, 7.996], [10.153, 6.709, 6.022], [4.696, 5.434, 3.889], [10.595, 7.667, 9.004], [3.892, 9.12, 6.205]], "O": [[6.312, 10.042, 10.568], [0.843, 4.373, 6.184], [9.449, 0.791, 3.044], [5.626, 0.503, 6.354], [2.162, 9.491, 10.813], [1.927, 1.315, 10.058], [6.54, 2.491, 4.648], [7.052, 2.925, 7.429], [5.904, 4.977, 8.597], [5.855, 1.338, 9.234], [0.654, 6.677, 3.824], [5.337, 6.61, 6.323], [3.88, 3.134, 8.884], [10.02, 2.102, 9.995], [3.383, 0.564, 4.939], [8.915, 6.254, 3.625], [4.017, 2.004, 2.96], [7.722, 10.465, 4.873], [3.332, 0.603, 7.651], [5.476, 6.372, 1.77], [6.836, 1.469, 0.971], [7.162, 4.452, 2.653], [1.841, 4.829, 2.612], [5.026, 8.828, 1.428], [5.413, 10.753, 3.42], [7.8, 3.694, 10.291], [1.063, 8.499, 6.492], [0.482, 4.157, 0.447], [0.568, 2.445, 2.449], [9.451, 3.336, 4.026], [8.001, 0.148, 7.77], [0.989, 6.757, 0.951], [5.347, 7.508, 9.151], [7.663, 4.85, 5.595], [8.987, 3.003, 1.539], [3.705, 7.312, 0.027], [7.392, 7.681, 10.799], [8.881, 9.703, 10.359], [4.346, 1.136, 0.46], [2.685, 2.947, 1.016], [9.516, 4.082, 7.672], [9.514, 5.566, 10.528], [6.75, 8.491, 6.768], [9.721, 8.78, 4.073], [3.526, 5.682, 8.616], [9.387, 9.082, 7.188], [0.854, 5.06, 8.782]], "Si": [[9.943, 7.229, 4.315], [4.222, 5.567, 5.589], [2.649, 8.071, 6.734], [0.418, 1.387, 9.236], [3.684, 7.166, 9.221], [5.91, 0.786, 10.7], [4.528, 6.987, 3.113], [3.701, 0.462, 3.359], [1.616, 6.432, 2.404], [4.433, 4.411, 8.145], [1.37, 3.595, 1.664], [7.623, 9.302, 0.415], [4.171, 2.536, 1.439], [0.391, 3.942, 7.692], [9.798, 2.331, 2.826], [3.95, 10.795, 6.354], [10.543, 7.913, 7.267], [5.967, 9.292, 2.72], [5.587, 4.843, 2.495]]}}, "structure_relaxed_by_dft": {"cubic_cell_side_angstrom": 10.809, "positions_angstrom": {"Al": [[2.713, 1.984, 8.499], [8.911, 5.463, 6.728], [8.771, 10.076, 3.403], [1.204, 9.053, 9.326], [6.343, 3.613, 5.933], [3.097, 8.708, 1.341], [9.331, 10.17, 8.729], [5.531, 7.453, 0.225], [6.347, 6.804, 7.812], [6.365, 0.818, 4.695], [5.385, 8.252, 5.668], [1.111, 5.906, 5.504], [7.564, 4.243, 8.64], [2.579, 0.317, 0.535], [8.327, 4.655, 3.932], [7.909, 9.709, 6.477], [9.579, 3.642, 10.755], [7.179, 3.174, 1.099], [0.434, 5.816, 10.285], [8.851, 6.918, 9.634], [6.628, 1.258, 7.75]], "N": [[5.541, 8.117, 3.868], [7.543, 9.475, 2.129], [8.023, 6.184, 8.162], [2.613, 8.155, 8.434], [4.586, 4.136, 6.422], [2.799, 6.534, 5.826], [2.967, 7.386, 2.639], [5.307, 3.704, 1.267], [0.241, 10.559, 8.862], [2.86, 10.426, 2.215], [1.008, 2.402, 7.991], [10.139, 6.699, 6.01], [4.688, 5.418, 3.879], [10.583, 7.652, 8.999], [3.885, 9.119, 6.196]], "O": [[6.301, 10.014, 10.555], [0.84, 4.369, 6.167], [9.435, 0.803, 3.055], [5.624, 0.496, 6.35], [2.149, 9.477, 10.804], [1.933, 1.303, 10.048], [6.526, 2.49, 4.636], [7.043, 2.924, 7.423], [5.914, 4.976, 8.572], [5.845, 1.327, 9.225], [0.645, 6.659, 3.811], [5.321, 6.601, 6.316], [3.89, 3.142, 8.908], [10.011, 2.098, 9.98], [3.386, 0.59, 4.944], [8.885, 6.265, 3.613], [4.015, 2.011, 2.953], [7.696, 10.435, 4.865], [3.335, 0.619, 7.653], [5.466, 6.359, 1.756], [6.837, 1.456, 0.977], [7.155, 4.442, 2.644], [1.846, 4.823, 2.601], [5.015, 8.813, 1.435], [5.397, 10.738, 3.422], [7.787, 3.683, 10.279], [1.055, 8.489, 6.484], [0.48, 4.156, 0.439], [0.575, 2.441, 2.442], [9.456, 3.361, 4.024], [7.986, 0.145, 7.762], [0.973, 6.749, 0.944], [5.35, 7.497, 9.147], [7.648, 4.847, 5.585], [8.98, 3.001, 1.539], [3.692, 7.312, 0.029], [7.392, 7.666, 10.793], [8.872, 9.693, 10.345], [4.341, 1.12, 0.46], [2.683, 2.937, 1.003], [9.502, 4.068, 7.667], [9.494, 5.553, 10.512], [6.74, 8.476, 6.774], [9.732, 8.781, 4.063], [3.533, 5.685, 8.597], [9.365, 9.061, 7.18], [0.854, 5.055, 8.765]], "Si": [[9.929, 7.226, 4.308], [4.211, 5.551, 5.584], [2.645, 8.065, 6.72], [0.424, 1.378, 9.219], [3.682, 7.168, 9.209], [5.906, 0.775, 10.692], [4.522, 6.974, 3.108], [3.685, 0.471, 3.359], [1.614, 6.427, 2.394], [4.438, 4.407, 8.139], [1.373, 3.591, 1.65], [7.621, 9.291, 0.424], [4.17, 2.531, 1.425], [0.396, 3.931, 7.678], [9.794, 2.34, 2.831], [3.946, 10.792, 6.355], [10.528, 7.9, 7.264], [5.962, 9.278, 2.722], [5.576, 4.829, 2.483]]}}, "run_times": ["melt and quench on the learned potential PET-MAD-S 1.6 (with VASP's single points, to correct its pressure), 6 runs (100 to 102 atoms): 5,727 to 10,890 s each on 4 vCPUs (AMD EPYC).", "r²SCAN+rVV10 relaxation in VASP, 6 runs (100 to 102 atoms): 216 to 560 s each on 16 vCPUs (AMD EPYC, Intel Xeon).", "r²SCAN response to a field in VASP, 4 runs (100 to 102 atoms): 607 to 1,729 s each on 16 vCPUs (AMD EPYC, Intel Xeon).", "r²SCAN+rVV10 force constants in VASP, 4 runs (100 to 102 atoms): 378 to 461 s each on 16 vCPUs (AMD EPYC, Intel Xeon).", "r²SCAN+rVV10 elastic constants in VASP, 6 runs (100 to 102 atoms): 604 to 854 s each on 16 vCPUs (AMD EPYC, Intel Xeon).", "HSE06 levels in VASP, 4 runs (100 to 102 atoms): 104 to 137 s each on 16 vCPUs (AMD EPYC, Intel Xeon).", "r²SCAN optical spectrum in VASP, 4 runs (100 to 102 atoms): 315 to 532 s each on 16 vCPUs (AMD EPYC, Intel Xeon)."]}